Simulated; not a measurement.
{"formula": "Sr2La2MgRuO8", "space_group": "P-1", "property": "magnetic moments under pressure", "method": {"name": "r²SCAN, from cells of slightly less and more volume with the shape and atoms relaxed, at 0 K", "program": "dft", "known_error": "In our tests of r²SCAN on three strongly magnetic metals, the net moment's fall with pressure was within 12% of the measured one in two of them, but three times too small in YFe₂, and in 29 crystals whose d ln m/d ln V was 1 or more, another meta-GGA found no magnetic order in half, and typically differed by a factor of two in the rest."}, "notes": ["The remaining notes are on the crystal's structure and ground state.", "Without a U, r²SCAN can turn an insulating oxide or halide with moments into a metal.", "r²SCAN can give a metal moments that are too large, or that the real one lacks, and can choose the wrong order."], "caution": "The crystal's structure or ground state is in some doubt; see the notes after the results.", "values": {"log_moment_slope_with_log_volume": 0.45, "hydrostatic_bulk_modulus_GPa": 132}, "structure": {"cell": {"a": 6.883, "b": 7.792, "c": 15.185, "alpha": 82.4, "beta": 80.81, "gamma": 73.63}, "sites": [["Sr", "2i", 0.003, 0.4314, 0.2841], ["Sr", "2i", 0.0093, 0.9237, 0.2808], ["Sr", "2i", 0.2444, 0.5742, 0.4655], ["Sr", "2i", 0.2458, 0.0709, 0.4618], ["La", "2i", 0.2375, 0.9329, 0.0362], ["La", "2i", 0.2381, 0.4283, 0.0337], ["La", "2i", 0.4871, 0.432, 0.793], ["La", "2i", 0.4888, 0.9274, 0.7898], ["Mg", "2i", 0.1152, 0.2527, 0.874], ["Mg", "2i", 0.1175, 0.7527, 0.8741], ["Ru", "2i", 0.3712, 0.7531, 0.6249], ["Ru", "2i", 0.3723, 0.2488, 0.6248], ["O", "2i", 0.011, 0.7469, 0.0013], ["O", "2i", 0.0873, 0.342, 0.5871], ["O", "2i", 0.0949, 0.8214, 0.5794], ["O", "2i", 0.1212, 0.5016, 0.8743], ["O", "2i", 0.1434, 0.9951, 0.877], ["O", "2i", 0.1865, 0.6743, 0.167], ["O", "2i", 0.1974, 0.1506, 0.156], ["O", "2i", 0.2414, 0.7544, 0.7468], ["O", "2i", 0.259, 0.2466, 0.7494], ["O", "2i", 0.3445, 0.8426, 0.3324], ["O", "2i", 0.353, 0.3191, 0.3232], ["O", "2i", 0.3636, 0.0035, 0.6238], ["O", "2i", 0.3916, 0.4945, 0.6299], ["O", "2i", 0.4315, 0.1762, 0.9228], ["O", "2i", 0.4459, 0.6502, 0.9097], ["O", "2i", 0.4913, 0.2522, 0.4985]], "relaxed_in": "r²SCAN", "starting_structure": "a calculated one from the Alexandria database"}, "ground_state": {"method": "r²SCAN", "program": "dft", "energy_above_hull_meV_per_atom": 19, "magnetic_order": "antiferromagnetic", "kind_of_order_is_decided_in_this_method": false}, "notes_on_the_results": {"notes": ["With 2% less and more volume (steps of 0.02 in ln V), and the shape and atoms relaxed, in the same magnetic order, the pressure changes by +2.79 and −2.47 GPa, which is a bulk modulus of 132 GPa. Each 1% of volume changes a by 0.26%, b by 0.36% and c by 0.38%, and the angles too.", "The integral of the spin density's size, which is 0.14 μB per atom, changes by −0.95% when squeezed and by +0.84% when stretched, so d ln m/d ln V is 0.45.", "The remaining notes are on the crystal's structure and ground state.", "The crystal's relaxation began in space group C2/m with 28 atoms in the primitive cell, and didn't keep that symmetry.", "The magnetic order is undecided, since the lowest states are too close to rank with confidence.", "The ground state's Fermi level lies less than 0.1 eV below a gap of about 0.3 eV, with 2 holes between them for every 112 atoms.", "The ground state leaves out spin–orbit coupling, which is strong on Ru, and can change or remove the moments, and with them the order and any gap."]}, "run_times": {"this_property": ["r²SCAN relaxation in a fixed cell, 11 runs (112 atoms, 72 k-points, spin-polarised): from 24 min (7 steps) to 50 min (8 steps) on 32 vCPUs, summing to 7.3 h."]}}